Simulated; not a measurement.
{"material": "amorphous SiO₂/largely crystalline HfO₂ with an oxide layer of 50% Mo and 50% Yb", "family": "dipole layers between amorphous silica and largely crystalline hafnia", "design": {"dopant": "Yb", "codopant": "Mo", "share": 50}, "added_cations_1e14_per_cm2": {"Mo": 3.63, "Yb": 3.63}, "method": "Learned potentials made this structure. NEP89 quenched the two films, and PET-MAD relaxed them, and then, with every mass set to 25 u, melted the middle of the stack at 5000 K, held it at 3200 K for 4.5 ps, cooled it to 1400 K in 9 ps and then to 100 K, and relaxed it. r²SCAN in VASP at 420 eV (PAW, Γ point, dipole correction) then relaxed it for up to 12 steps, towards 0.12 eV/Å. Atoms tagged 0 stayed where the potentials put them, and those tagged 2 moved as one body. A threshold shift is the vacuum step of a blank, which is the same stack with a layer of HfO₂, less this stack's. The learned potential is poor for open 4f shells, so it melted Lu in place of Yb, and only the DFT relaxation tells the two apart. There Yb is trivalent, with its 4f electrons held in the core, so their levels are left out of the gap. Our DFT code has no PAW file of Eu, Gd or Yb with 4f in the core, so VASP calculated these cells. The undoped ones are our DFT code's.", "check_against_measurements": "This method missed its check: for six elements, differences between mean shifts were 0.32 V off, where 0.25 was allowed and predicting no change gives 0.44. That supports a large change's direction, and not its size. The other quantities are unchecked. No measured shift was compared for Mo. No measured shift was compared for Yb.", "limits": "There is no silicon channel, gate metal or fixed charge, and the layer was put at the interface by hand. The potentials have no explicit long-range electrostatics. PET-MAD's energies favour large dipoles more than r²SCAN's do, so it probably exaggerates differences between layers. The slab's free faces can set its gap. The melt's height is fixed by an assumed volume for each oxide, which the added thickness mostly repeats.", "note": "This is one small glass. Its step scatters from glass to glass by 0.6 to 1.2 V, depending on the layer, so only the mean of many is a prediction. A state's shares are of its weight inside VASP's PAW spheres, and another division would give other shares.", "zero_of_the_shifts": "The blank only adds HfO₂ to HfO₂, which should shift nothing, yet its vacuum step lies 0.26 ± 0.05 V from that of the stack with no layer, for an unknown cause. So the zero of these shifts is unsure by about that much, and those from the blank were mostly more negative than the measured ones. This layer's mean shift is negative from the blank and positive from the stack with no layer, so the calculation doesn't show which way it moves a threshold.", "threshold_shift_of_all_cells_V": {"mean": -0.118, "standard_error": 0.078, "cells": 128, "mean_from_the_stack_with_no_layer": 0.147}, "r2SCAN": {"vacuum_step_hafnia_less_silica_eV": -1.012, "slab_gap_eV": 2.271, "highest_filled_state_shares": {"O": 0.92, "Si": 0.0, "Hf": 0.06, "Mo": 0.0, "Yb": 0.02}, "lowest_empty_state_shares": {"O": 0.27, "Si": 0.01, "Hf": 0.01, "Mo": 0.7, "Yb": 0.01}, "threshold_shift_V": -0.159, "largest_force_left_eV_per_angstrom": 0.097, "dopants": {"Mo": {"effective_coordination_number": 4.08, "oxygen_bond_angstrom": 1.794, "share_of_its_oxygens_on_Si": 0.18, "share_of_its_oxygens_on_Hf": 0.35}, "Yb": {"effective_coordination_number": 5.44, "oxygen_bond_angstrom": 2.221, "share_of_its_oxygens_on_Si": 0.24, "share_of_its_oxygens_on_Hf": 0.48}}, "Si_O_Si_bridges": 43, "oxygens_on_one_Si": 10, "O_O_bonds": 0}, "structure_from_the_learned_potentials": {"cell_angstrom": [10.5, 10.5, 30.0], "elements": "O O O O O Si Si O O O O O O O Si O O Si O O O Si Si Si Si O O Si O O O Si O Si O O O O O O O Si O O O Si O Si O O Si Si O O Si O Si O O Si Si O O O Si O Si O O Si O Si Hf Hf Hf Hf Hf O O O O Hf O O Hf O Hf Hf Hf O O O O Hf O Hf O O O O O O O O O O O O O O O Hf Hf O Hf O Hf O O O Hf O Hf O O O O Hf O Hf O Hf Hf Hf O O O O O O O O O Hf O Mo Mo Yb O O O O O O Yb O O O Mo O O O Yb O O O O Mo Yb O", "tags": "11101111001111100001111010001011000001101101100001000001001011000110000121212121212221212211122211122221221121121221221211112211111121221221221111111111111111111111111111", "positions_angstrom": [[5.421, 9.754, 12.641], [4.909, 7.291, 11.579], [2.085, 4.413, 10.185], [6.349, 4.383, 5.932], [7.011, 8.95, 9.515], [5.854, 8.198, 12.535], [10.132, 5.346, 13.902], [5.476, 1.982, 12.76], [3.03, 7.819, 6.285], [0.044, 4.913, 8.663], [10.37, 0.334, 10.1], [9.508, 4.456, 12.67], [8.47, 10.071, 11.68], [4.428, 5.163, 10.092], [2.184, 9.909, 12.379], [4.617, 9.996, 6.453], [5.6, 1.878, 5.939], [1.66, 4.864, 8.719], [2.139, 3.711, 7.687], [2.486, 8.556, 13.217], [7.334, 7.904, 11.921], [3.539, 3.985, 10.732], [2.592, 9.804, 9.177], [7.954, 4.515, 6.197], [5.577, 6.011, 10.79], [3.749, 8.804, 8.634], [10.024, 2.492, 7.618], [2.183, 3.877, 6.066], [4.113, 2.534, 10.262], [4.959, 3.397, 8.012], [0.628, 10.384, 12.545], [9.954, 3.219, 11.695], [3.728, 3.622, 5.636], [8.817, 10.15, 6.333], [9.662, 0.844, 5.601], [1.021, 2.878, 5.471], [1.15, 9.013, 8.631], [1.133, 7.571, 15.881], [6.528, 6.459, 9.561], [2.187, 6.271, 8.124], [1.009, 2.908, 11.983], [4.797, 0.568, 13.392], [5.723, 0.973, 8.411], [9.461, 8.382, 10.03], [2.554, 9.782, 10.799], [6.803, 7.678, 8.484], [1.872, 5.429, 5.658], [10.202, 9.527, 9.115], [5.679, 7.827, 7.315], [0.125, 6.826, 13.424], [5.149, 3.364, 6.384], [10.038, 2.383, 5.99], [9.385, 9.998, 7.834], [8.171, 4.303, 7.812], [5.798, 0.552, 6.829], [3.105, 0.828, 8.658], [9.48, 3.697, 8.56], [8.848, 3.365, 5.451], [9.278, 1.823, 12.202], [4.233, 8.568, 7.12], [8.066, 8.803, 10.774], [9.355, 3.325, 10.152], [7.244, 10.468, 6.45], [8.555, 5.945, 5.68], [9.135, 7.288, 6.4], [3.617, 3.994, 12.338], [4.414, 1.924, 8.797], [8.223, 7.359, 7.758], [0.26, 7.228, 6.577], [1.817, 6.752, 6.613], [8.934, 8.699, 5.598], [9.852, 0.42, 11.658], [0.827, 1.373, 24.113], [5.97, 4.842, 20.486], [3.421, 3.124, 23.028], [7.536, 8.332, 20.355], [8.669, 6.624, 23.005], [7.866, 8.036, 16.04], [2.305, 4.872, 22.733], [4.434, 3.913, 14.686], [7.55, 4.874, 22.72], [2.411, 4.912, 20.058], [4.792, 3.128, 24.502], [7.234, 10.118, 24.538], [6.086, 1.372, 24.124], [8.07, 10.196, 20.993], [3.422, 6.625, 23.026], [0.466, 1.478, 20.017], [8.667, 10.123, 23.004], [1.978, 3.121, 24.549], [5.812, 7.524, 14.023], [2.463, 5.236, 18.043], [0.961, 7.97, 18.42], [6.086, 4.873, 24.122], [10.036, 3.123, 24.48], [0.831, 4.871, 24.115], [3.381, 3.3, 20.952], [3.17, 0.058, 17.042], [9.205, 5.412, 15.225], [4.831, 1.38, 22.543], [4.832, 8.374, 22.541], [7.235, 6.624, 24.536], [1.977, 6.624, 24.542], [9.02, 8.419, 19.003], [7.551, 8.373, 22.717], [10.078, 1.377, 22.523], [7.578, 4.639, 19.364], [8.844, 2.975, 20.901], [10.079, 8.377, 22.525], [6.042, 9.104, 19.45], [5.046, 0.692, 14.936], [6.088, 8.371, 24.12], [4.525, 4.581, 17.005], [7.234, 3.125, 24.538], [0.83, 8.374, 24.113], [3.415, 6.519, 20.913], [3.42, 10.127, 23.025], [4.79, 10.127, 24.497], [1.75, 1.955, 15.566], [1.976, 10.124, 24.546], [1.937, 6.919, 14.258], [8.876, 6.731, 20.906], [7.452, 1.562, 20.392], [0.617, 10.068, 20.461], [10.037, 6.625, 24.479], [4.791, 6.625, 24.501], [4.688, 4.77, 19.006], [4.481, 8.244, 20.305], [5.75, 1.23, 19.132], [2.486, 7.112, 17.412], [0.735, 3.603, 19.97], [9.575, 4.911, 20.018], [8.668, 3.124, 23.005], [0.138, 8.137, 20.238], [2.303, 1.376, 22.73], [10.079, 4.872, 22.527], [3.656, 2.706, 17.264], [2.306, 8.377, 22.732], [4.829, 4.878, 22.542], [6.136, 4.992, 12.005], [10.035, 10.129, 24.479], [7.55, 1.373, 22.727], [5.312, 8.814, 16.541], [4.241, 1.526, 20.4], [0.538, 1.364, 17.921], [6.21, 7.583, 15.828], [5.604, 3.73, 13.34], [8.085, 4.431, 16.797], [7.006, 3.804, 14.283], [6.114, 6.877, 20.704], [6.114, 3.328, 16.891], [7.405, 0.374, 17.009], [6.174, 5.935, 16.652], [9.884, 9.992, 16.454], [5.444, 1.232, 16.934], [0.811, 6.166, 20.349], [1.223, 4.826, 14.264], [3.755, 10.108, 20.908], [9.079, 0.869, 17.154], [3.794, 7.93, 18.518], [9.07, 2.45, 16.348], [9.548, 5.572, 18.058], [2.178, 3.019, 13.642], [6.037, 2.87, 20.966], [3.174, 0.639, 12.992], [3.508, 6.318, 15.774], [8.993, 1.244, 19.038], [2.258, 1.497, 17.206], [9.782, 7.572, 17.084], [2.466, 1.507, 19.326]]}, "structure_after_r2SCAN": {"cell_angstrom": [10.5, 10.5, 30.0], "elements": "O O O O O Si Si O O O O O O O Si O O Si O O O Si Si Si Si O O Si O O O Si O Si O O O O O O O Si O O O Si O Si O O Si Si O O Si O Si O O Si Si O O O Si O Si O O Si O Si Hf Hf Hf Hf Hf O O O O Hf O O Hf O Hf Hf Hf O O O O Hf O Hf O O O O O O O O O O O O O O O Hf Hf O Hf O Hf O O O Hf O Hf O O O O Hf O Hf O Hf Hf Hf O O O O O O O O O Hf O Mo Mo Yb O O O O O O Yb O O O Mo O O O Yb O O O O Mo Yb O", "tags": "11101111001111100001111010001011000001101101100001000001001011000110000121212121212221212211122211122221221121121221221211112211111121221221221111111111111111111111111111", "positions_angstrom": [[5.398, 9.802, 12.374], [4.859, 7.299, 11.419], [2.077, 4.435, 10.189], [6.349, 4.383, 5.932], [7.012, 8.952, 9.507], [5.781, 8.23, 12.371], [10.135, 5.416, 13.748], [5.533, 2.02, 12.602], [3.03, 7.819, 6.285], [0.044, 4.913, 8.663], [10.338, 0.331, 10.1], [9.46, 4.451, 12.608], [8.494, 10.014, 11.711], [4.434, 5.127, 9.998], [2.194, 9.984, 12.311], [4.617, 9.996, 6.453], [5.6, 1.878, 5.939], [1.66, 4.864, 8.719], [2.139, 3.711, 7.687], [2.544, 8.615, 13.085], [7.291, 7.875, 11.864], [3.537, 3.981, 10.68], [2.586, 9.825, 9.128], [7.954, 4.515, 6.197], [5.561, 5.995, 10.708], [3.749, 8.804, 8.634], [10.024, 2.492, 7.618], [2.183, 3.877, 6.066], [4.069, 2.513, 10.23], [4.959, 3.397, 8.012], [0.64, 10.428, 12.539], [9.911, 3.201, 11.665], [3.728, 3.622, 5.636], [8.817, 10.15, 6.333], [9.662, 0.844, 5.601], [1.021, 2.878, 5.471], [1.15, 9.013, 8.631], [1.115, 7.592, 15.571], [6.547, 6.432, 9.511], [2.187, 6.271, 8.124], [0.969, 2.888, 11.924], [4.83, 0.603, 13.187], [5.723, 0.973, 8.411], [9.465, 8.365, 10.011], [2.534, 9.865, 10.734], [6.803, 7.678, 8.484], [1.872, 5.429, 5.658], [10.202, 9.527, 9.115], [5.679, 7.827, 7.315], [0.201, 6.81, 13.114], [5.149, 3.364, 6.384], [10.038, 2.383, 5.99], [9.385, 9.998, 7.834], [8.171, 4.303, 7.812], [5.798, 0.552, 6.829], [3.099, 0.838, 8.576], [9.48, 3.697, 8.56], [8.848, 3.365, 5.451], [9.226, 1.812, 12.184], [4.233, 8.568, 7.12], [8.076, 8.782, 10.765], [9.316, 3.306, 10.129], [7.244, 10.468, 6.45], [8.555, 5.945, 5.68], [9.135, 7.288, 6.4], [3.634, 4.028, 12.281], [4.403, 1.92, 8.77], [8.223, 7.359, 7.758], [0.26, 7.228, 6.577], [1.817, 6.752, 6.613], [8.934, 8.699, 5.598], [9.842, 0.417, 11.665], [0.776, 1.413, 23.741], [6.0, 4.878, 20.182], [3.37, 3.164, 22.656], [7.499, 8.367, 19.986], [8.619, 6.664, 22.633], [7.802, 8.108, 15.763], [2.254, 4.912, 22.361], [4.398, 3.856, 14.593], [7.499, 4.914, 22.349], [2.386, 4.942, 19.764], [4.741, 3.168, 24.13], [7.183, 10.158, 24.166], [6.035, 1.412, 23.753], [8.027, 10.228, 20.629], [3.371, 6.665, 22.654], [0.387, 1.502, 19.731], [8.617, 10.163, 22.632], [1.928, 3.161, 24.178], [5.655, 7.615, 13.868], [2.46, 5.237, 17.752], [0.888, 7.983, 18.06], [6.036, 4.913, 23.75], [9.985, 3.163, 24.108], [0.78, 4.911, 23.743], [3.33, 3.314, 20.612], [3.22, 0.058, 16.819], [9.207, 5.631, 15.064], [4.78, 1.42, 22.171], [4.781, 8.414, 22.17], [7.184, 6.664, 24.164], [1.926, 6.664, 24.17], [8.954, 8.42, 18.622], [7.5, 8.413, 22.346], [10.028, 1.417, 22.152], [7.564, 4.645, 18.991], [8.8, 3.025, 20.561], [10.028, 8.417, 22.153], [6.003, 9.107, 19.088], [5.128, 0.662, 14.72], [6.037, 8.411, 23.748], [4.508, 4.58, 16.788], [7.184, 3.165, 24.166], [0.78, 8.414, 23.741], [3.367, 6.572, 20.578], [3.369, 10.167, 22.653], [4.74, 10.167, 24.125], [1.75, 1.943, 15.388], [1.925, 10.164, 24.174], [1.982, 6.931, 14.007], [8.833, 6.757, 20.546], [7.424, 1.593, 20.052], [0.533, 10.083, 20.096], [9.986, 6.665, 24.108], [4.74, 6.665, 24.13], [4.663, 4.796, 18.771], [4.454, 8.272, 19.961], [5.736, 1.2, 18.87], [2.423, 7.106, 17.118], [0.713, 3.628, 19.638], [9.573, 4.941, 19.694], [8.617, 3.164, 22.633], [0.077, 8.152, 19.849], [2.252, 1.416, 22.358], [10.028, 4.912, 22.155], [3.659, 2.706, 17.098], [2.255, 8.417, 22.36], [4.778, 4.918, 22.17], [6.13, 5.019, 11.932], [9.984, 10.169, 24.107], [7.499, 1.413, 22.355], [5.298, 8.892, 16.388], [4.218, 1.558, 20.09], [0.51, 1.337, 17.657], [6.143, 7.639, 15.646], [5.603, 3.744, 13.251], [8.036, 4.465, 16.577], [6.999, 3.858, 14.216], [6.083, 6.906, 20.345], [6.094, 3.349, 16.705], [7.417, 0.471, 16.682], [6.122, 5.971, 16.448], [9.871, 10.081, 16.052], [5.44, 1.233, 16.703], [0.784, 6.198, 20.011], [1.187, 4.848, 14.158], [3.741, 10.14, 20.559], [9.103, 0.943, 16.81], [3.708, 7.95, 18.212], [9.098, 2.553, 16.039], [9.551, 5.607, 17.767], [2.161, 3.052, 13.569], [6.006, 2.909, 20.621], [3.194, 0.718, 12.874], [3.485, 6.354, 15.485], [8.952, 1.313, 18.714], [2.273, 1.476, 17.028], [9.736, 7.544, 16.697], [2.406, 1.494, 19.076]]}, "run_times": ["melt and quench of 2 cells with the learned potential PET-MAD, 64 runs (170 atoms): 2,215 to 4,688 s each on 4 vCPUs (AMD EPYC, Intel Xeon).", "r²SCAN relaxation in VASP, 128 runs (170 atoms): 1,305 to 7,396 s each on 16 vCPUs (AMD EPYC, Intel Xeon).", "HSE06 single point in VASP, 4 runs (170 atoms): 1,923 to 3,424 s each on 16 vCPUs (AMD EPYC, Intel Xeon)."]}